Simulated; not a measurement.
{"formula": "Ba3VO5", "space_group": "P4/ncc", "property": "orbital make-up of the electronic states", "method": {"name": "r²SCAN+U (U = 1 eV on V), with Löwdin's projections of the states", "program": "our DFT code", "known_error": "In our tests on eleven compounds of Cr to Ni, VASP's U, which acts on other orbitals than our DFT code's, gave the d states 1 to 9 points more of the valence edge, in one made the lowest empty state another band's, and moved the d states' centre up by up to 0.4 eV and the anion's p down by up to 0.6 in the five where those were compared, while another choice of orbitals often changes a share by 10 to 60% of itself."}, "notes": ["Our DFT code projects the states on free atoms' orbitals, made orthogonal by Löwdin's method, and our own script averages over energy, so counts and shares are approximate.", "A shell's centre is the mean energy of the middle 80% of its filled states, over all its element's atoms, and its marks are the means around their 10% and 90% points. Its count includes its share of the bonds, so a formally empty shell has one too.", "What a shell has below the lowest energy that is counted, as in the 2s bands of N, O and F, is left out, so its count can be short.", "Energies are from the valence-band top, and states are counted down to −12 eV, or −17 for Ba 5p. A shell may have gaps between its marks, so its centre is a mean and needn't be a level. Weight in a distant band can pull a mark far out, and the centre too.", "The U lowers the filled states of the shell that it acts on and raises the empty ones, so these figures depend on its size.", "The shares of the highest filled and the lowest empty state are means over any states that are degenerate with them. Those within 0.3 eV can differ, since a flatter band nearby can outweigh that state.", "The rest of the states lies in shells that aren't named, such as most elements' outer s, or in no orbital, as between the atoms. Most metals' empty p shells aren't projected on, so their neighbours' counts and shares take in part of that weight.", "The empty d shell of Ba is projected on for the shares, and not for the counts.", "The d shell of Ba is wide enough to take in part of the neighbours' states, so its weight in the filled states can be too high.", "These states are calculated without spin–orbit coupling, which would split Ba 5p.", "The remaining notes are on the crystal's structure and ground state.", "r²SCAN+U can choose the wrong magnetic order, or give one to a crystal that really has none.", "A U can give moments to a compound with one d electron that really has none, as it does the metal SrVO₃, and VO₂, whose ions really pair."], "caution": "The crystal's structure or ground state is in some doubt; see the notes after the results.", "structure": {"origin_choice": 2, "cell": {"a": 7.287, "c": 11.93}, "sites": [["Ba", "4c", 0.25, 0.25, -0.0037], ["Ba", "8f", 0.0685, 0.9315, 0.25], ["V", "4b", 0.75, 0.25, 0], ["O", "4c", 0.25, 0.25, 0.2778], ["O", "16g", 0.0992, 0.6327, 0.4056]], "relaxed_in": "r²SCAN+U (U = 1 eV on V)", "starting_structure": "a guess, made by putting other elements into another crystal's structure, and relaxing or resizing it with learned potentials"}, "values": {"filled_shells": {"Ba 5p": {"electrons_per_atom": 5.8, "centre_eV": -13.05, "lower_mark_eV": -13.5, "upper_mark_eV": -12.1}, "V 3d": {"electrons_per_atom": 3.1, "centre_eV": -4.36, "lower_mark_eV": -5.5, "upper_mark_eV": 0.0}, "O 2p": {"electrons_per_atom": 5.1, "centre_eV": -4.01, "lower_mark_eV": -5.3, "upper_mark_eV": -2.2}}, "shares_within_0.3_eV_of_the_valence_band_top_percent": {"V 3d": 63, "O 2p": 30, "Ba 5d": 4, "the rest": 2}, "shares_within_0.3_eV_of_the_conduction_band_bottom_percent": {"V 3d": 66, "O 2p": 18, "Ba 5d": 12, "the rest": 3}, "shares_of_the_highest_filled_state_percent": {"V 3d": 63, "O 2p": 31, "Ba 5d": 3, "the rest": 3}, "shares_of_the_lowest_empty_state_percent": {"V 3d": 65, "Ba 5d": 23, "O 2p": 10, "the rest": 3}}, "ground_state": {"method": "r²SCAN+U", "program": "our DFT code", "energy_above_hull_meV_per_atom": 0, "magnetic_order": "antiferromagnetic", "kind_of_order_is_decided_in_this_method": false}, "notes_on_the_results": {"notes": ["The highest energy at which Ba 5p holds most of the states is −12.31 eV, and the next band begins 6.55 eV above that.", "The remaining notes are on the crystal's structure and ground state.", "The magnetic order is undecided, since the lowest states are too close to rank with confidence.", "The gap depends on the order: in r²SCAN+U and on the same k-points, another state, with a net moment of 0.5 μB per formula unit, has a gap that is 0.08 eV narrower.", "The electrons with a U may settle in several states, and this is the lowest that a search found in this cell."]}, "run_times": {"this_property": ["Our DFT code, r²SCAN+U single point with density of states, 2 runs (36 atoms, 48 k-points, 320-point k-mesh for the density of states, spin-polarised): 2.2 to 2.7 min each on 16 vCPUs (AMD EPYC).", "Of these, the runs added for the analysis of the shells (methods run: r²SCAN+U) used 35 vCPU-minutes.", "Of these, the runs added for the analysis of the band edges (methods run: r²SCAN+U) used 43 vCPU-minutes.", "A calculation may also rest on runs that weren't added for it."]}}